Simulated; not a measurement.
{"formula": "Sn2S3", "space_group": "Pnma", "property": "Mössbauer parameters", "of": {"nucleus": "119Sn"}, "method": {"name": "r²SCAN+rVV10", "program": "dft", "known_error": "In our tests its isomer shifts missed 27 measured ones by 0.12 mm/s on average, and its splittings were typically a quarter off, and too large for tin(II)."}, "notes": ["The parameters are for atoms at rest. The splitting has the sign of eQVzz, for the excited nucleus's tabulated quadrupole moment Q of −132 mb (Stone, IAEA, INDC(NDS)-0833, 2021). A site's number counts its element's sites in the structure's order.", "The isomer shift is against CaSnO₃ or SnO₂, from the density at the nucleus by a straight line that is fitted to measured shifts. How well it ranks similar crystals hasn't been tested.", "Spin–orbit coupling is left out, which can move the gradients at and beside Sn. In our tests it moved some heavy elements' by next to nothing, and Bi's in Bi₂Se₃ by over half."], "caution": "The crystal's structure or ground state is in some doubt; see the notes after the results.", "values": {"sites": {"Sn1": {"isomer_shift_mm_per_s": 3.47, "quadrupole_splitting_mm_per_s": 1.27, "Vzz_1e21_V_per_m2": -14.4, "asymmetry": 0.62, "Vzz_axis": "along a"}, "Sn2": {"isomer_shift_mm_per_s": 1.13, "quadrupole_splitting_mm_per_s": 0.33, "Vzz_1e21_V_per_m2": -3.72, "asymmetry": 0.64, "Vzz_axis": "towards a neighbouring S"}}, "mean_isomer_shift_mm_per_s": 2.3}, "structure": {"cell": {"a": 8.974, "b": 3.758, "c": 14.083}, "sites": [["Sn", "4c", 0.0213, 0.25, 0.1683], ["Sn", "4c", 0.163, 0.25, 0.5517], ["S", "4c", 0.0199, 0.25, 0.3935], ["S", "4c", 0.1633, 0.25, 0.996], ["S", "4c", 0.2844, 0.25, 0.7122]], "relaxed_in": "r²SCAN+rVV10", "starting_structure": "a measured one from the Crystallography Open Database"}, "ground_state": {"method": "r²SCAN+rVV10", "program": "dft", "energy_above_hull_meV_per_atom": 0, "magnetic_order": "none"}, "notes_on_the_results": {"notes": ["By Löwdin's projections, Sn1's valence shell holds 1.84 s and 1.70 p electrons, of which the p orbital along the axis of Vzz holds 0.68 electrons, and the two across it 0.51 each on average; Sn2's valence shell holds 1.18 s and 1.98 p electrons, of which the p orbital along the axis of Vzz holds 0.67 electrons, and the two across it 0.66 each on average. These counts move charge from anions to cations, so they compare only between sites with like neighbours, and to about 0.03 electron. So small an imbalance says little about the gradient. In a few test crystals an s electron was worth about +3.6 mm/s of shift, and a p electron −0.4.", "The remaining notes are on the crystal's structure and ground state.", "At its size, the gap in r²SCAN+rVV10 is typically 20 to 40% too narrow, by our tests, and can be under half the real one."]}, "run_times": {"this_property": ["r²SCAN+rVV10 single point with electric field gradients (20 atoms, 84 k-points): 11 s on 16 vCPUs (AMD EPYC).", "r²SCAN+rVV10 single point (20 atoms, 84 k-points): 14 s on 16 vCPUs (AMD EPYC).", "Together these used 6.7 vCPU-minutes."]}}